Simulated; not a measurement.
{"formula": "C18H8BrCl2F3N4", "space_group": "P-1", "property": "orbital make-up of the electronic states", "method": {"name": "r²SCAN+rVV10, with Löwdin's projections of the states", "program": "our DFT code", "known_error": "In our tests on 61 crystals, our DFT code and VASP agreed within 0.05 eV on a centre and 1 point on a share nine times in ten, but another choice of orbitals often changes a share by 10 to 60% of itself, and typically moves a centre by 0.1 eV, or by 0.3 for an early metal's d and 0.7 for a metal's p."}, "notes": ["Our DFT code projects the states on free atoms' orbitals, made orthogonal by Löwdin's method, and our own script averages over energy, so counts and shares are approximate.", "A shell's centre is the mean energy of the middle 80% of its filled states, over all its element's atoms, and its marks are the means around their 10% and 90% points. Its count includes its share of the bonds, so a formally empty shell has one too.", "Energies are from the valence-band top, and states are counted down to −12 eV. A shell may have gaps between its marks, so its centre is a mean and needn't be a level. Weight in a distant band can pull a mark far out, and the centre too.", "The shares of the highest filled and the lowest empty state are means over any states that are degenerate with them. Those within 0.3 eV can differ, since a flatter band nearby can outweigh that state.", "The rest of the states lies in shells that aren't named, such as most elements' outer s, or in no orbital, as between the atoms.", "These states are calculated without spin–orbit coupling, which would split Br 4p.", "The remaining notes are on the crystal's structure and ground state.", "In a crystal of molecules, the gap in r²SCAN+rVV10 was typically 35 to 45% narrower than by G₀W₀ in our tests."], "caution": "Some of these results are doubtful; see the notes after them.", "values": {"filled_shells": {"C 2p": {"electrons_per_atom": 2.6, "centre_eV": -5.21, "lower_mark_eV": -10.0, "upper_mark_eV": -1.1}, "H 1s": {"electrons_per_atom": 0.7, "centre_eV": -6.11, "lower_mark_eV": -10.0, "upper_mark_eV": -3.0}, "N 2p": {"electrons_per_atom": 3.3, "centre_eV": -4.13, "lower_mark_eV": -9.2, "upper_mark_eV": -1.0}, "Br 4p": {"electrons_per_atom": 5.0, "centre_eV": -2.34, "lower_mark_eV": -5.6, "upper_mark_eV": -0.8}, "Cl 3p": {"electrons_per_atom": 5.0, "centre_eV": -3.4, "lower_mark_eV": -6.7, "upper_mark_eV": -1.5}, "F 2p": {"electrons_per_atom": 5.2, "centre_eV": -6.1, "lower_mark_eV": -9.7, "upper_mark_eV": -4.2}}, "shares_within_0.3_eV_of_the_valence_band_top_percent": {"C 2p": 57, "N 2p": 30, "Br 4p": 11, "the rest": 1}, "shares_within_0.3_eV_of_the_conduction_band_bottom_percent": {"C 2p": 69, "N 2p": 25, "Br 4p": 2, "the rest": 3}, "shares_of_the_highest_filled_state_percent": {"C 2p": 54, "N 2p": 26, "Br 4p": 18, "Cl 3p": 1, "the rest": 1}, "shares_of_the_lowest_empty_state_percent": {"C 2p": 70, "N 2p": 24, "Br 4p": 2, "the rest": 3}}, "structure": {"cell": {"a": 9.549, "b": 9.395, "c": 11.426, "alpha": 69.67, "beta": 69.15, "gamma": 68.63}, "sites": [["C", "2i", 0.0036, 0.1939, 0.2516], ["C", "2i", 0.0732, 0.6478, 0.1632], ["C", "2i", 0.1033, 0.8868, 0.733], ["C", "2i", 0.1077, 0.1482, 0.3276], ["C", "2i", 0.1198, 0.7853, 0.1108], ["C", "2i", 0.1544, 0.5172, 0.1116], ["C", "2i", 0.1815, 0.2673, 0.279], ["C", "2i", 0.2515, 0.7895, 0.0077], ["C", "2i", 0.2791, 0.5291, 0.0015], ["C", "2i", 0.3102, 0.9328, 0.9649], ["C", "2i", 0.331, 0.6639, 0.9504], ["C", "2i", 0.3196, 0.2272, 0.4199], ["C", "2i", 0.3363, 0.7144, 0.4648], ["C", "2i", 0.3654, 0.6215, 0.5832], ["C", "2i", 0.4367, 0.251, 0.4583], ["C", "2i", 0.4204, 0.8213, 0.3826], ["C", "2i", 0.4663, 0.1613, 0.5781], ["C", "2i", 0.4798, 0.6387, 0.6204], ["H", "2i", 0.0561, 0.8846, 0.1533], ["H", "2i", 0.1258, 0.0444, 0.4056], ["H", "2i", 0.2549, 0.1449, 0.492], ["H", "2i", 0.3006, 0.5366, 0.6444], ["H", "2i", 0.4328, 0.67, 0.8691], ["H", "2i", 0.3992, 0.0786, 0.6404], ["H", "2i", 0.3981, 0.8891, 0.2896], ["H", "2i", 0.5076, 0.5646, 0.7101], ["N", "2i", 0.0096, 0.3305, 0.1612], ["N", "2i", 0.12, 0.371, 0.1785], ["N", "2i", 0.1895, 0.9573, 0.7149], ["N", "2i", 0.2921, 0.299, 0.3083], ["Br", "2i", 0.1806, 0.6906, 0.4123], ["Cl", "2i", 0.0812, 0.3656, 0.7013], ["Cl", "2i", 0.3701, 0.3713, 0.9322], ["F", "2i", 0.2002, 0.0675, 0.9353], ["F", "2i", 0.353, 0.9453, 0.0611], ["F", "2i", 0.4346, 0.9287, 0.8621]], "relaxed_in": "r²SCAN+rVV10", "starting_structure": "a measured one from the Crystallography Open Database"}, "ground_state": {"method": "r²SCAN+rVV10", "program": "our DFT code", "energy_above_hull_meV_per_atom": 333, "magnetic_order": "none"}, "notes_on_the_results": {"notes": ["What a shell has below the lowest energy that is counted, as in the 2s bands of N, O and F, is left out, so its count can be short. That limit may run through a band here, so the marks and centres of H 1s may depend on it.", "The remaining notes are on the crystal's structure and ground state.", "Its volume ends 9% smaller than in the measured structure from which it began. The calculation leaves out thermal and zero-point expansion."]}, "run_times": {"this_property": ["Our DFT code, r²SCAN+rVV10 single point with density of states (72 atoms, 3×3×3 k-mesh, 294-point k-mesh for the density of states): 9.2 min on 16 vCPUs (Intel Xeon)."]}}